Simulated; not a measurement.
{"formula": "Mn2Co2IrPtGa2", "space_group": "P-4m2", "property": "magnetic moments under pressure", "method": {"name": "r²SCAN, from cells of slightly less and more volume with the shape and atoms relaxed, at 0 K", "program": "dft", "known_error": "In our tests of r²SCAN on three strongly magnetic metals, the net moment's fall with pressure was within 12% of the measured one in two of them, but three times too small in YFe₂, and in 29 crystals whose d ln m/d ln V was 1 or more, another meta-GGA found no magnetic order in half, and typically differed by a factor of two in the rest."}, "notes": ["The values leave out spin–orbit coupling.", "The remaining notes are on the crystal's structure and ground state.", "r²SCAN can give a metal moments that are too large, or that the real one lacks, and can choose the wrong order."], "structure": {"cell": {"a": 4.207, "c": 5.925}, "sites": [["Mn", "2g", 0, 0.5, 0.2464], ["Co", "1a", 0, 0, 0], ["Co", "1c", 0.5, 0.5, 0.5], ["Ir", "1b", 0.5, 0.5, 0], ["Pt", "1d", 0, 0, 0.5], ["Ga", "2g", 0, 0.5, 0.7534]], "relaxed_in": "r²SCAN", "starting_structure": "a calculated one from the Open Quantum Materials Database"}, "values": {"log_moment_slope_with_log_volume": 0.62, "hydrostatic_bulk_modulus_GPa": 189}, "ground_state": {"method": "r²SCAN", "program": "dft", "energy_above_hull_meV_per_atom": 0, "magnetic_order": "ferromagnetic"}, "notes_on_the_results": {"notes": ["With 2% less and more volume (steps of 0.02 in ln V), and the shape and atoms relaxed, in the same magnetic order, the pressure changes by +3.98 and −3.59 GPa, which is a bulk modulus of 189 GPa. Each 1% of volume changes a by 0.33% and c by 0.33%.", "The integral of the spin density's size, which is 1.38 μB per atom, changes by −1.25% when squeezed and by +1.25% when stretched, so d ln m/d ln V is 0.62. The net moment changes by −0.086 and +0.086 μB per formula unit."]}, "run_times": {"this_property": ["r²SCAN relaxation in a fixed cell, 7 runs (8 atoms, 810 k-points, spin-polarised): from 10 s (1 step) to 33 s (4 steps) on 16 vCPUs, summing to 2.3 min."]}}